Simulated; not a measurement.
{"formula": "Be3Mn4Si3O12S", "space_group": "P-43n", "property": "the thermal expansion, the Grüneisen parameter, and the volume and bulk modulus when warm", "method": {"name": "quasi-harmonic phonons, starting from the crystal as relaxed in r²SCAN+U (U = 1.7 eV on Mn)", "program": "The DFT code; the learned potential PET-OMat", "settings": {"functional": "r2SCAN+U", "axes": false}, "run_in": "r²SCAN+U", "by_quantity": ["bulk modulus: r²SCAN+U, Reuss's bound at 300 K", "Grüneisen parameter, linear thermal expansion: r²SCAN+U, quasi-harmonic to first order, at 300 K", "heat capacity: r²SCAN+U, quasi-harmonic to first order, at constant pressure, with the electrons' part, if any, at 300 K", "mean linear thermal expansion: r²SCAN+U, quasi-harmonic to first order"], "in_general": "Phonons at a few wavevectors are calculated with the crystal pulled and pushed, after relaxing it in the chosen functional. Grüneisen's relation gives the expansion, at the volume of 0 K. Further anharmonicity and magnetic disorder are left out. For 50 simple crystals at 300 K, PBEsol and r²SCAN were typically 5–10% off measurement, and one time in ten a quarter off (Adachi, 2009; Corruccini and Gniewek, 1961; others). The DFT code gives the forces and stresses. Our own scripts take the compliance and the phonons by finite differences, and sum over the modes. Learned potentials, on structures that they relaxed, usually guide the choice of wavevectors and swelling.", "caveats": ["Learned potentials only chose its wavevectors and screened its stability.", "This first-order formula was chosen here over the full quasi-harmonic one because it matched measured expansions better, and this crystal may have been among those compared."]}, "values": {"mean_linear_thermal_expansion_at_300_K_by_r²SCAN+U_in_10⁻⁶/K": 2.9, "mean_linear_thermal_expansion_from_300_to_1000_K_by_r²SCAN+U_in_10⁻⁶/K": 4.7, "mean_Grüneisen_parameter_at_300_K_by_r²SCAN+U": 0.48, "thermal_pressure_coefficient_at_300_K_by_r²SCAN+U_in_MPa/K": 1.05, "Reuss_bulk_modulus_at_300_K_by_r²SCAN+U_in_GPa": "118.8 (and 122.5 at 0 K without vibrations)", "heat_capacity_at_constant_pressure_at_300_K_by_r²SCAN+U_in_J/(K·mol_of_atoms)": 16.4, "volume_at_300_K_with_vibrations_by_r²SCAN+U_in_Å³_per_atom": "12.52 (and 12.41 without them)", "mean_linear_thermal_expansion_at_300_K_in_the_full_quasi-harmonic_approximation_by_r²SCAN+U_in_10⁻⁶/K": 3.0, "share_of_the_positive_part_of_the_expansion_at_300_K_that_modes_with_a_negative_Grüneisen_parameter_cancel_by_r²SCAN+U_in_%": 26}, "structure": {"cell": {"a": 8.296}, "sites": [["Be", "6c", 0.25, 0.5, 0], ["Mn", "8e", 0.171, 0.171, 0.171], ["Si", "6d", 0.25, 0, 0.5], ["O", "24i", 0.0828, 0.3589, 0.6414], ["S", "2a", 0, 0, 0]], "relaxed_in": "r²SCAN+U (U = 1.7 eV on Mn)", "starting_structure": "a calculated one from the Materials Project"}, "notes_on_the_results": {"notes": ["Thermal expansion, quasi-harmonic to first order, in the DFT code with r²SCAN+U. The phonons are frozen waves at 2 special wavevectors, in supercells of up to 92 atoms, with the crystal pulled and pushed by up to 0.8%. As a check, a set that samples the zone more coarsely (one special wavevector, in a supercell of 92 atoms) gives a mean coefficient of 2.8 × 10⁻⁶/K and a mean Grüneisen parameter of 0.47. Both sets were chosen by the learned potential PET-OMat, which gives 4.1 × 10⁻⁶/K for the mean coefficient, on a structure that the potential relaxed and DFT didn't.", "At 300 K the mean linear coefficient is 2.9 × 10⁻⁶/K. The mean coefficient is 0.0 at 100 K, 1.6 at 200 K, 3.8 at 400 K, 4.4 at 500 K, 5.0 at 700 K, 5.4 at 1000 K and 5.6 at 1300 K, and averages 4.7 from 300 to 1000 K. The modes and the stiffness are kept as at 0 K, so a real crystal's coefficient usually rises further when hot.", "At 300 K the coefficient is the mean Grüneisen parameter, 0.48, times the heat capacity, 2.18 J/(K cm³), over three times the bulk modulus, 119.2 GPa by Reuss's bound, all at the volume that zero-point motion gives at 0 K. The first two multiply to the thermal pressure coefficient, by which the pressure rises at fixed volume: 1.05 MPa/K. The full quasi-harmonic approximation, which lets the crystal soften as it swells and here, as a simplification, takes each frequency as a straight line in the strain, gives 3.0 × 10⁻⁶/K, and in insulators tends to overshoot.", "The lowest third of the modes, at 172 cm⁻¹ on average and with 43% of their kinetic energy on Mn, have a Grüneisen parameter of −0.04, and add −0.1 × 10⁻⁶/K to the mean coefficient. For the middle third (426 cm⁻¹, 65% on O) those are 0.93 and 2.0, and for the highest (834 cm⁻¹, 53% on O) 1.03 and 1.0. In the coarser set of wavevectors the parameters differ from these by up to 0.03, and the frequencies by up to 1%.", "Modes with a negative Grüneisen parameter, which stiffen as the crystal swells, take 1.0 × 10⁻⁶/K from the mean coefficient, which is 26% of what the rest adds. In the coarser set that share is 29%. They lie at 126 cm⁻¹ on average, with 42% of their kinetic energy on O.", "Zero-point motion changes the static crystal's volume by +0.80%, and warming to 300 K by a further +0.09%, which makes 12.52 Å³ per atom. That takes the bulk modulus from the static crystal's 122.5 GPa to 118.8. The heat capacity at 300 K is 16.3 J/(K·mol of atoms) at constant volume, and 16.4 at constant pressure.", "The calculated modes' frequencies follow, in cm⁻¹ at the volume of 0 K, with each one's Grüneisen parameter under an even pressure in brackets. At X, which stands for 50.0% of the zone: 74 (−0.61), 74 (−0.56), 77 (−0.53), 78 (−0.50), 2 × 110 (−0.33), 112 (−1.00), 113 (−0.86), 117 (−0.90), 118 (−0.80), 126 (−0.67), 127 (−0.57), 132 (−0.65), 132 (−0.54), 134 (0.00), 134 (0.07), 146 (−0.23), 147 (−0.16), 2 × 154 (−0.28), 159 (−0.19), 159 (−0.16), 162 (−0.76), 163 (−0.70), 165 (0.59), 165 (0.58), 171 (0.62), 171 (0.63), 175 (−0.20), 175 (−0.19), 208 (−0.25), 210 (−0.22), 210 (−0.28), 211 (−0.26), 2 × 217 (0.68), 234 (0.54), 235 (0.55), 240 (−0.02), 241 (0.00), 266 (0.45), 267 (0.25), 2 × 269 (0.50), 281 (2.78), 283 (2.44), 2 × 287 (2.37), 287 (2.87), 289 (2.70), 300 (0.58), 300 (0.60), 304 (0.49), 304 (0.51), 2 × 325 (1.25), 326 (1.10), 326 (1.11), 2 × 337 (0.86), 2 × 368 (0.82), 2 × 374 (0.83), 2 × 385 (0.20), 2 × 395 (0.91), 406 (0.32), 406 (0.31), 2 × 438 (0.83), 2 × 461 (0.29), 2 × 473 (1.20), 2 × 495 (1.02), 2 × 511 (0.82), 2 × 524 (0.72), 2 × 542 (0.73), 2 × 542 (1.10), 550 (0.69), 551 (0.70), 2 × 574 (1.07), 592 (1.08), 592 (1.09), 2 × 604 (1.07), 2 × 618 (0.86), 2 × 689 (1.02), 707 (1.08), 707 (1.09), 2 × 722 (1.08), 724 (1.30), 725 (1.30), 2 × 728 (1.46), 2 × 749 (1.27), 2 × 771 (1.32), 775 (1.26), 775 (1.35), 775 (1.26), 776 (1.35), 906 (0.81), 2 × 906 (0.77), 907 (0.82), 2 × 913 (0.78), 2 × 916 (0.84), 2 × 922 (0.84), 928 (0.80), 929 (0.80), 2 × 938 (0.76), 2 × 946 (0.77), 2 × 957 (0.76), 977 (0.72), 978 (0.73), 1007 (0.67), 1008 (0.67), 2 × 1015 (0.71). At M, which stands for 50.0% of the zone: 79 (−1.26), 80 (−1.68), 80 (−1.65), 82 (−1.23), 2 × 98 (−0.66), 100 (−1.03), 105 (−0.70), 121 (−0.24), 2 × 123 (−0.37), 134 (−1.88), 135 (−1.87), 136 (−0.16), 137 (−0.13), 2 × 144 (0.33), 152 (−0.04), 152 (0.07), 2 × 152 (−0.13), 154 (0.06), 174 (0.79), 176 (0.44), 179 (0.66), 180 (−0.95), 180 (−0.93), 180 (0.15), 184 (0.27), 185 (1.42), 185 (1.40), 186 (0.12), 198 (0.38), 204 (−0.58), 204 (−0.54), 205 (0.06), 224 (−0.20), 224 (−0.17), 236 (−0.30), 258 (0.47), 258 (0.48), 267 (−0.21), 279 (2.54), 280 (2.82), 2 × 282 (2.84), 286 (1.55), 288 (1.77), 2 × 291 (0.80), 291 (1.11), 302 (1.22), 303 (1.21), 315 (0.53), 316 (1.38), 316 (1.37), 2 × 324 (1.02), 2 × 342 (0.73), 367 (0.34), 378 (−0.07), 380 (0.72), 2 × 381 (0.62), 388 (1.13), 392 (0.87), 409 (0.04), 2 × 411 (0.36), 426 (1.28), 432 (0.76), 439 (0.31), 456 (1.21), 468 (1.14), 469 (1.14), 490 (0.93), 2 × 500 (0.84), 2 × 520 (0.84), 529 (0.90), 529 (0.95), 2 × 543 (0.56), 551 (1.01), 574 (1.11), 2 × 581 (0.66), 585 (0.90), 587 (0.73), 2 × 591 (1.22), 592 (1.21), 601 (1.19), 625 (0.82), 676 (0.99), 699 (1.09), 2 × 709 (1.00), 718 (0.92), 722 (1.41), 723 (1.42), 726 (1.43), 733 (1.28), 733 (1.45), 735 (1.30), 748 (1.11), 749 (1.35), 749 (1.36), 778 (1.30), 779 (1.30), 2 × 793 (1.32), 899 (0.83), 901 (0.83), 909 (0.81), 910 (0.82), 911 (0.81), 916 (0.83), 917 (0.83), 917 (0.84), 919 (0.77), 925 (0.74), 2 × 935 (0.78), 937 (0.85), 2 × 943 (0.74), 944 (0.82), 2 × 957 (0.72), 969 (0.75), 991 (0.69), 991 (0.72), 1005 (0.67), 2 × 1018 (0.70).", "In DFT the crystal is stable at the wavevectors that were calculated, near the volume that zero-point motion gives it, and hasn't been tested elsewhere. It is stable throughout the zone in the learned potential PET-OMat, on a structure that the potential relaxed and DFT didn't. Left out are defects, melting and other changes of phase, and any anharmonicity beyond the modes' shift with strain. The spins keep their order at 0 K, so what its loss does to the volume, which makes Invar and other magnets shrink, is left out too."]}, "run_times": {"this_calculation": ["The learned potential PET-OMat, relaxation, and quasi-harmonic phonons in supercells (46-atom unit cell): 2.6 min on 16 vCPUs (Intel Xeon).", "r²SCAN+U single point, 214 runs (spin-polarised): from 25 s (46 atoms, 54 k-points) to 3.6 min (92 atoms, 8 k-points) on 16 vCPUs, summing to 3.8 h.", "Together these used 61 vCPU-hours."]}}